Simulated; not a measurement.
{"formula": "Sr4Nb2O9", "space_group": "P6_3/m", "property": "point defect", "of": {"defect": "interstitial O"}, "method": {"name": "r²SCAN supercell at one k-point, searched from several starting structures in PBEsol, corrected for its size, and set against HSE06's band edges", "program": "VASP 6.6.1, with our DFT code for the band edges and the permittivity, and pydefect 0.10.1 for the correction", "known_error": "This sort of defect wasn't checked systematically, but donors' levels deeper than 0.1 eV were 0.4 eV from measured ones on average, and anion vacancies' 0.6 eV; formation energies were 0.5 eV off for Schottky and Frenkel pairs, nearly all in halides, and a like calculation of neutral oxygen vacancies was 0.8 eV off."}, "notes": ["Charges from 0 to −2 were calculated, in a supercell of 90 atoms whose images lie 10.2 Å apart. There, at one mean-value k-point, away from Γ, VASP relaxed nine defect structures with PBEsol, and then, with r²SCAN, the best at each charge that the defect held. A relaxation stops, often at its first step in the second functional, once it is predicted to gain under 4 meV more in the first or 8 meV in the second, and that gain is counted. One that runs out of steps may have up to 50 meV left. The size correction (after Kumagai and Oba) uses a static permittivity of 16.5 to 19.6 by axis.", "Each charge's spin was chosen in PBEsol, at a k-point that splits degenerate levels, so a higher one may be the true one. Only its likeliest places were calculated, so a lower one may have been missed. Only the nearest neighbours are listed, so longer bonds may be left out. In such a compound of Nb, HSE06's gap may be too wide as well as too narrow, and the levels' depths err with it. The edges' error also passes into the formation energies of charged states, and of those with a shallow or localised carrier.", "The remaining notes are on the crystal's structure and ground state.", "In a wide-gap oxide of Ti, V, Nb, Ta, Mo or W, the gap in r²SCAN is typically 0 to 15% below the measured edge of absorption, by our tests."], "caution": "Some of these results are doubtful; see the notes after them.", "values": {"host_band_gap_eV": 5.42, "stable_charges": [0, -1, -2], "further_charges_may_be_stable": true, "transition_levels": [{"charges": "0/-1", "above_valence_band_eV": 2.4, "below_conduction_band_eV": 3.02}, {"charges": "-1/-2", "above_valence_band_eV": 2.7, "below_conduction_band_eV": 2.71}], "formation_energy_with_fermi_level_at_valence_band_top_eV": {"0": 1.22, "-1": 3.62, "-2": 6.32}, "formation_energy_with_fermi_level_in_mid_gap_eV": 0.9, "growth_for_these_energies": {"favours_the_defect": "most", "chemical_potentials_from_elements_at_0_K_eV": {"O": -1.1}, "in_equilibrium_with": ["O₂ gas at 1000 K and 1 bar"]}, "opposite_growth": {"chemical_potentials_from_elements_at_0_K_eV": {"O": -4.73}, "in_equilibrium_with": ["elemental Nb", "solid Sr₆Nb₂O₁₁ from Alexandria"], "adds_to_formation_energy_eV": 3.63}, "unpaired_electrons": {"0": 0, "-1": 1, "-2": 0}, "capture_of_a_carrier": {"charge_before": -1, "captures": "electron", "zero_phonon_line_eV": 2.71, "relaxation_energy_eV": 1.32, "mean_phonon_energy_meV": 63, "huang_rhys_factor": null, "classical_barrier_to_nonradiative_capture_eV": 0.37, "emission_peak_if_radiative_eV": 1.39, "emission_width_at_300_K_eV": 0.74}}, "structure": {"cell": {"a": 5.883, "c": 15.692}, "sites": [["Sr", "2a", 0, 0, 0.25], ["Sr", "2b", 0, 0, 0], ["Sr", "4f", "1/3", "2/3", 0.1389], ["Nb", "4f", "1/3", "2/3", 0.6542], ["O", "6h", 0.448, 0.0374, 0.25], ["O", "12i", 0.0826, 0.3501, 0.6032]], "relaxed_in": "r²SCAN", "starting_structure": "a calculated one from the Materials Project"}, "ground_state": {"method": "r²SCAN", "program": "our DFT code", "energy_above_hull_meV_per_atom": 0, "magnetic_order": "none"}, "notes_on_the_results": {"notes": ["Aligned by the mean electrostatic potential, HSE06's valence-band top lies 0.75 eV below r²SCAN's, and its conduction-band bottom 0.36 eV above r²SCAN's, whose gap is 4.30 eV with the supercell's settings. Unless it is said below, a deep level stays put while those edges move, so its depth changes by that edge's shift.", "At a charge of −2, it has 1 Nb at 1.93 Å and 1 Sr at 2.33 Å. At a charge of −1, with one unpaired electron and 86% of the atoms' spin on two O, it has 1 Nb at 2.06 Å, 1 O at 2.15 Å and 2 Sr at 2.58 to 2.72 Å, and one O atom has moved 0.7 Å away from it. At a charge of 0, it has 1 O at 1.51 Å.", "From its element at 0 K, whatever else that would form, it costs 1.10 eV less.", "At a charge of −1 the defect can capture an electron from the conduction-band bottom, which frees 2.71 eV. The atoms then move, by 11.2 amu^½ Å in mass-weighted distance, and give 1.32 eV to phonons, so the emission peaks at 1.39 eV. Of that relaxation, 0.27 eV is the correction for the cell's size, mostly for the ions' polarisation beyond it. The motion and its forces are only those within the cell. By the forces that set off that motion, the phonons' mean energy is 63 meV, and so the Huang–Rhys factor is 21. That makes the band 0.68 eV wide at half its height in the cold, and 0.74 eV at 300 K. The two states' parabolas cross 0.37 eV up, which is the classical barrier to capture without light. Any error in HSE06's gap passes into these energies. Stiff modes rule the phonons' mean energy, and far softer ones the atoms' motion, so that Huang–Rhys factor can't be trusted. The electron is taken from its band's edge, though by this method it first traps itself in this crystal, by 0.85 eV, which would lower the zero-phonon line by as much. In our tests in GaN, this method's emission peaks were 0.15 to 0.9 eV too low.", "No run was made at a positive charge, since the search stops where PBEsol shows no level of the defect's own for more holes, so such a state isn't ruled out.", "O₂ is taken as no richer than at 1000 K and 1 bar, and all else is at 0 K. With the Fermi level less than 2.26 eV below the conduction-band bottom its energy is below zero, so it would form until it had pushed the Fermi level back.", "The remaining notes are on the crystal's structure and ground state.", "The crystal's relaxation began in space group P-1 with 30 atoms in the primitive cell, and ended within 0.03 Å of the higher symmetry of space group P6_3/m."]}, "run_times": {"this_property": ["Our DFT code, r²SCAN single point, 2 runs (30 atoms): 16 s (24 k-points) and 48 s (112 k-points) on 16 vCPUs (Intel Xeon).", "Our DFT code, HSE06 single point with band energies (30 atoms, 16 k-points, bands at 1 k-point): 4.0 min on 16 vCPUs (Intel Xeon).", "Our DFT code, r²SCAN single point with band energies (30 atoms, 50 k-points, bands at 4 k-points): 13 s on 16 vCPUs (Intel Xeon).", "Our DFT code, r²SCAN DFPT Γ-point phonons, permittivity and Born charges with their ground state (30 atoms, 24 k-points, 32-point k-mesh for the field's response in a reduced basis): 37 min on 16 vCPUs (Intel Xeon).", "pydefect, finite-size charge corrections, 8 runs: 2 to 3 s each on 4 vCPUs (AMD EPYC), summing to 19 s.", "Its runs, timed or not, include those on the perfect crystal, and any on an element, but not those behind its hull of competing phases."]}}